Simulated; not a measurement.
{"formula": "Ba7AgAu4", "space_group": "Cm", "property": "electric field gradients and quadrupole couplings", "method": {"name": "r²SCAN", "program": "dft", "known_error": "These runs use's own PAW data, which differ from the ground state's."}, "notes": ["The gradients are for atoms at rest. Vzz is the tensor's principal value of largest size. A coupling is the size of eQVzz/h, for the isotope's tabulated quadrupole moment Q (Stone, IAEA, INDC(NDS)-0833, 2021). A site's number counts its element's sites in the structure's order.", "Spin–orbit coupling is left out, which can move the gradients at and beside Au. In our tests it moved some heavy elements' by next to nothing, and Bi's in Bi₂Se₃ by over half."], "values": {"sites": {"Ba1": {"Vzz_1e21_V_per_m2": -3.68, "asymmetry": 0.35, "isotope": "137Ba", "quadrupole_coupling_size_MHz": 21.0, "highest_NQR_line_MHz": 10.7}, "Ba2": {"Vzz_1e21_V_per_m2": -3.67, "asymmetry": 0.43, "isotope": "137Ba", "quadrupole_coupling_size_MHz": 21.0, "highest_NQR_line_MHz": 10.8}, "Ba3": {"Vzz_1e21_V_per_m2": 2.01, "asymmetry": 0.39, "isotope": "137Ba", "quadrupole_coupling_size_MHz": 11.5, "highest_NQR_line_MHz": 5.88}, "Ba4": {"Vzz_1e21_V_per_m2": 5.18, "asymmetry": 0.29, "isotope": "137Ba", "quadrupole_coupling_size_MHz": 29.6, "highest_NQR_line_MHz": 15.0}, "Ba5": {"Vzz_1e21_V_per_m2": 6.73, "asymmetry": 0.16, "isotope": "137Ba", "quadrupole_coupling_size_MHz": 38.4, "highest_NQR_line_MHz": 19.3}, "Ba6": {"Vzz_1e21_V_per_m2": 4.88, "asymmetry": 0.24, "isotope": "137Ba", "quadrupole_coupling_size_MHz": 27.8, "highest_NQR_line_MHz": 14.0}, "Ba7": {"Vzz_1e21_V_per_m2": 2.29, "asymmetry": 0.27, "isotope": "137Ba", "quadrupole_coupling_size_MHz": 13.1, "highest_NQR_line_MHz": 6.62}, "Ag": {"Vzz_1e21_V_per_m2": -3.27, "asymmetry": 0.14}, "Au1": {"Vzz_1e21_V_per_m2": 3.01, "asymmetry": 0.59, "Vzz_axis": "at 73° to its shortest bond (to Ba)", "isotope": "197Au", "quadrupole_coupling_size_MHz": 39.8, "highest_NQR_line_MHz": 21.0}, "Au2": {"Vzz_1e21_V_per_m2": -10.7, "asymmetry": 0.29, "Vzz_axis": "towards a neighbouring Ba", "isotope": "197Au", "quadrupole_coupling_size_MHz": 141, "highest_NQR_line_MHz": 71.5}, "Au3": {"Vzz_1e21_V_per_m2": -10.8, "asymmetry": 0.39, "Vzz_axis": "at 85° to its shortest bond (to Ba)", "isotope": "197Au", "quadrupole_coupling_size_MHz": 143, "highest_NQR_line_MHz": 73.2}, "Au4": {"Vzz_1e21_V_per_m2": -9.71, "asymmetry": 0.32, "Vzz_axis": "at 87° to its shortest bond (to Ba)", "isotope": "197Au", "quadrupole_coupling_size_MHz": 128, "highest_NQR_line_MHz": 65.3}}}, "structure": {"cell": {"a": 15.637, "b": 4.597, "c": 14.186, "beta": 104.04}, "sites": [["Ba", "2a", 0, 0, 0], ["Ba", "2a", 0.083, 0, 0.572], ["Ba", "2a", 0.2949, 0, 0.4301], ["Ba", "2a", 0.3878, 0, 0.736], ["Ba", "2a", 0.5415, 0, 0.2796], ["Ba", "2a", 0.6957, 0, 0.8349], ["Ba", "2a", 0.7782, 0, 0.1387], ["Ag", "2a", 0.9225, 0, 0.3621], ["Au", "2a", 0.0416, 0, 0.7859], ["Au", "2a", 0.1579, 0, 0.2081], ["Au", "2a", 0.3399, 0, 0.9694], ["Au", "2a", 0.7428, 0, 0.6035]], "relaxed_in": "r²SCAN", "starting_structure": "a calculated one from the Alexandria database"}, "ground_state": {"method": "r²SCAN", "program": "dft", "energy_above_hull_meV_per_atom": 33, "magnetic_order": "none"}, "notes_on_the_results": {"notes": ["By Löwdin's projections in the DFT code, Au2's d orbitals hold 9.70 electrons, and dxy + dx²−y² − (dxz + dyz)/2 − dz² is 0.00, with z along the axis of Vzz; Au3's d orbitals hold 9.73 electrons, and dxy + dx²−y² − (dxz + dyz)/2 − dz² is −0.01, with z along the axis of Vzz; Au4's d orbitals hold 9.73 electrons, and dxy + dx²−y² − (dxz + dyz)/2 − dz² is −0.01, with z along the axis of Vzz. These counts move charge from anions to cations, so they compare only between sites with like neighbours, and to about 0.03 electron. A positive imbalance makes Vzz more positive, but uneven p orbitals, which aren't counted, often outweigh it.", "The gradient at Au1, Au2, Au3 and Au4 is less sure than the known error says. Those of linear gold(I) were 11 to 38% too small, and those of square-planar gold(III) up to 1.9 mm/s off, most of all where the measured one is near zero.", "At Ba1, Ba2, Ba3, Ba4, Ba5, Ba6, Ba7 and Ag, a coarser mesh of k-points may change the gradient by up to a quarter, or by 0.04 × 10²¹ V/m² where it is small."]}, "run_times": {"this_property": ["r²SCAN single point with electric field gradients (12 atoms, 432 k-points): 99 s on 16 vCPUs (Intel Xeon).", "r²SCAN single point with electric field gradients on a coarser k-mesh as a check (12 atoms, 225 k-points): 3.3 min on 4 vCPUs (Intel Xeon).", "r²SCAN single point (12 atoms, 225 k-points): 51 s on 16 vCPUs (AMD EPYC).", "Together these used 53 vCPU-minutes."]}}